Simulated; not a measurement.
{"formula": "C10H7F2MnO2", "space_group": "P-1", "property": "band gap under pressure", "method": {"name": "r²SCAN+rVV10, from cells of slightly less and more volume with the shape and atoms relaxed, at 0 K", "program": "dft", "known_error": "In our tests of r²SCAN on nine mostly stiff crystals without moments, the gap's dE/d ln V was on average 1.0 eV from the measured one and its dE/dP 7 meV per GPa, though a soft crystal's error per GPa can be many times that."}, "notes": ["Its molecules, chains or layers are only weakly bound to one another, so the modulus, and any slope per GPa, is rough.", "The remaining notes are on the crystal's structure and ground state.", "In a crystal of molecules, the gap in r²SCAN+rVV10 was typically 35 to 45% narrower than by G₀W₀ in our tests."], "caution": "Some of these results are doubtful; see the notes after them.", "values": {"gap_slope_with_pressure_meV_per_GPa": -6.6, "gap_slope_with_log_volume_eV": 0.09, "least_direct_gap_slope_with_log_volume_eV": -0.29, "hydrostatic_bulk_modulus_GPa": 13.4}, "structure": {"cell": {"a": 6.621, "b": 7.925, "c": 8.937, "alpha": 88.29, "beta": 97.58, "gamma": 105.08}, "sites": [["Mn", "2i", 0.2256, 0.1893, 0.2395], ["H", "2i", 0.0666, 0.4861, 0.1504], ["H", "2i", 0.0829, 0.2594, 0.934], ["H", "2i", 0.3352, 0.0219, 0.5072], ["H", "2i", 0.3283, 0.6409, 0.7631], ["H", "2i", 0.4298, 0.5456, 0.3361], ["H", "2i", 0.4575, 0.1843, -0.0126], ["H", "2i", 0.5151, 0.2356, 0.4833], ["C", "2i", 0.0482, 0.9051, 0.7811], ["C", "2i", 0.0597, 0.2852, 0.5256], ["C", "2i", 0.183, 0.2266, 0.4501], ["C", "2i", 0.1964, 0.4305, 0.1392], ["C", "2i", 0.2055, 0.3114, 0.025], ["C", "2i", 0.2722, 0.9816, 0.2228], ["C", "2i", 0.3545, 0.1541, 0.4645], ["C", "2i", 0.3895, 0.4628, 0.2372], ["C", "2i", 0.4034, 0.2713, 0.0537], ["C", "2i", 0.4829, 0.6352, 0.815], ["O", "2i", 0.2294, 0.9609, 0.7977], ["O", "2i", 0.3053, 0.8472, 0.2083], ["F", "2i", 0.0865, 0.3106, 0.675], ["F", "2i", 0.1127, 0.6658, 0.5335]], "relaxed_in": "r²SCAN+rVV10", "starting_structure": "a measured one from the Crystallography Open Database"}, "ground_state": {"method": "r²SCAN+rVV10", "program": "dft", "energy_above_hull_meV_per_atom": 432, "band_gap_eV": 3.28, "magnetic_order": "none"}, "notes_on_the_results": {"notes": ["With 2% less and more volume (steps of 0.02 in ln V), and the shape and atoms relaxed, the pressure changes by +0.29 and −0.24 GPa, which is a bulk modulus of 13.4 GPa. Each 1% of volume changes a by 0.34%, b by 0.34% and c by 0.28%, and the angles too.", "The r²SCAN+rVV10 gap changes by −2 meV when squeezed and by +2 meV when stretched, so dE/d ln V is 0.09 eV and dE/dP is −6.6 meV per GPa.", "The least direct gap changes by +7 meV when squeezed and by −5 meV when stretched, so its dE/d ln V is −0.29 eV and its dE/dP is 21.8 meV per GPa.", "A slope of under 1 eV in the volume is within the method's error, so even its sign is unsure.", "The remaining notes are on the crystal's structure and ground state.", "Its volume ends 5% smaller than in the measured structure from which it began. The calculation leaves out thermal and zero-point expansion."]}, "run_times": {"this_property": ["r²SCAN+rVV10 relaxation in a fixed cell, 11 runs (44 atoms, 90 k-points): from 25 s (1 step) to 2.5 min (8 steps) on 16 vCPUs, summing to 14 min.", "r²SCAN+rVV10 single point with band energies, 3 runs (44 atoms, 24 k-points, bands at 50 k-points): 19 to 46 s each on 16 vCPUs (Intel Xeon), summing to 86 s.", "Together these used 4.2 vCPU-hours."]}}